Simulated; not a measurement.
{"formula": "Rb2PdF4", "space_group": "P4/mmm", "property": "effective masses", "method": {"name": "r²SCAN without spin–orbit coupling or phonons, as the bare bands' conductivity masses, averaged over each edge's carriers at 300 K", "program": "The DFT code and BoltzTraP2 26.3.1"}, "notes": ["A carrier's mass is the harmonic mean over directions.", "The distance to the next band is the least at one k-point, among the states within 0.1 eV of the edge.", "Values are capped at 50 mₑ. A heavier mass is only rough, and the interpolation's noise can make it far too light.", "The remaining notes are on the crystal's structure and ground state.", "In our tests on compounds of Rh, Ir, Pd, Pt or Au with oxygen or a halogen, the gap in r²SCAN was typically 30 to 50% narrower than HSE06's, which may itself be too wide."], "caution": "Some of these results are doubtful; see the notes after them.", "values": {"electron_mass_mₑ": 4.9, "electron_masses_by_direction_mₑ": {"in the ab plane": 3.3, "along c": "over 50"}, "electron_density_of_states_mass_mₑ": 8.7, "effective_density_of_conduction_states_at_300_K_per_cm3": 6.5e+20, "conduction_bottom_at": "M", "distance_to_the_next_conduction_band_eV": 3.15, "hole_mass_mₑ": 1.9, "hole_masses_by_direction_mₑ": {"in the ab plane": "over 50", "along c": 0.65}, "hole_density_of_states_mass_mₑ": 8.3, "effective_density_of_valence_states_at_300_K_per_cm3": 6e+20, "valence_top_at": "A", "distance_to_the_next_valence_band_eV": 0.51}, "structure": {"cell": {"a": 6.313, "c": 3.664}, "sites": [["Rb", "2e", 0, 0.5, 0.5], ["Pd", "1a", 0, 0, 0], ["F", "4j", 0.2207, 0.2207, 0]], "relaxed_in": "r²SCAN", "starting_structure": "a calculated one, made by putting other elements into a structure from the Materials Project or the Crystallography Open Database and relaxing it with the learned potential PET-OMat"}, "ground_state": {"method": "r²SCAN", "program": "dft", "energy_above_hull_meV_per_atom": 0, "magnetic_order": "none"}, "notes_on_the_results": {"notes": ["Electrons, whose edge lies at M: 3.28 mₑ in the ab plane and 670 along c, with a harmonic mean of 4.91. Their density-of-states mass, with all bands and valleys, is 8.74 mₑ. At the edge's own wavevector, the next band lies 4.24 eV higher. Among the states within 0.1 eV of the edge, that vertical distance falls to about 3.15 eV.", "Holes, whose edge lies at A: 180 mₑ in the ab plane and 0.65 along c, with a harmonic mean of 1.95. Their density-of-states mass, with all bands and valleys, is 8.26 mₑ. At the edge's own wavevector, the next band lies 0.64 eV lower. Among the states within 0.1 eV of the edge, that vertical distance falls to about 0.51 eV.", "The gap of these bands, 2.07 eV, is well under HSE06's with spin–orbit coupling, 3.79, so their edges may be other states than the real ones, or have other shapes."], "on_the_method": {"known_error": "We have no test on bands as narrow as its electrons', whose masses depend strongly on the functional, and whose real carriers often hop as small polarons."}}, "run_times": {"this_property": ["r²SCAN single point with band energies, 2 runs (7 atoms, 72 k-points): 5 s (bands at 48 k-points) and 7 s (bands at 180 k-points) on 4 vCPUs (AMD EPYC).", "r²SCAN single point with band energies, 3 runs (7 atoms, 72 k-points): from 6 s (bands at 246 k-points) to 7 s (bands at 320 k-points) on 16 vCPUs (AMD EPYC), summing to 19 s.", "BoltzTraP2, band interpolation and Boltzmann transport (7 atoms, 2 bands, 438 irreducible k-points): 4 s on 4 vCPUs (Intel Xeon).", "Together these used 6.1 vCPU-minutes."]}}